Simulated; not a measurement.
{"material": "amorphous Ba₀.₇Sc₀.₃O₁.₁₅ on GaN", "family": "amorphous insulators on GaN and silicon carbide", "design": {"channel": "GaN", "host": "Ba", "guest": "Sc", "share": 0.3, "nitrogen": 0}, "what": "one periodic stack of amorphous Ba₀.₇Sc₀.₃O₁.₁₅ and GaN(0001), with two interfaces", "formula": "Ba32Ga120Sc14H18N120O62", "method": "Quenched from the melt with the learned potential PET-MAD, and partly relaxed in r²SCAN with the channel's inner planes held. The barriers use this stack's line-up, HSE06 edges for the channel, and dielectric-dependent PBE0 edges for the vibrating glass. The channel is two mirrored halves, whose backs are capped with hydrogen and face each other across a gap.", "check_against_measurements": {"summary": "Barriers for holes were compared with 18 photoemission values from three groups, mostly of simple oxides on GaN. A change of insulator within one group's values was 0.63 eV off, against 1.03 eV for predicting no change, but among the metal oxides alone it was hardly better than predicting no change. Barriers for electrons failed the same check (1.6 eV off, no better than no change), and oxynitrides, the interface's own dipole and the other properties are unchecked.", "properties": {"barrier for holes": {"bar": "missed, with an error in a change of 0.63 eV, where 0.5 was allowed and predicting no change gives 1.03", "least_change_taken_as_resolved": "0.65 eV"}}, "failed": {"barrier for electrons": "an error in a change of 1.63 eV, against a bar of 0.50 and 1.60 for predicting no change"}}, "known_limit": "Against 12 measured cases on GaN and SiC, ten of this method's conduction edges were within about 0.8 eV, as often high as low. MgO's was about 3 eV too low, and that of an oxide of Al and Ti 1.5 eV too high. So a change in the barrier for electrons between insulators was no better than predicting none.", "caveats": ["By our own rule, a cell is partly crystallised if its cations' strongest Bragg peak is over half a perfect crystal's. Glassy ones have 0.15 to 0.4 of it, and some lie between.", "The hybrid's gaps of these glasses can miss those of real films by about 2 eV either way. Silica's is 9.9 eV against a measured 8.9 (Afanas'ev and Stesmans, 2000), and MgO's barriers on GaN are 2.3 eV for holes and 0.1 for electrons, against a measured 1.2 and 2.8 (Supardan and colleagues, 2019)."], "quench_ps": 13.8, "partly_crystallised": false, "strongest_bragg_peak_of_the_cations": 0.24, "barriers_ev": {"electrons": 1.369, "holes": -0.064}, "r2scan_gap_at_one_k_point_ev": 1.37, "largest_force_left_ev_angstrom": 0.136, "structure_from_learned_potential": {"lattice_angstrom": [[9.567, 5.524, 0.0], [-9.567, 5.524, 0.0], [0.0, 0.0, 52.986]], "sites_fractional": [["Ga", 0.0011, 0.5058, 0.5323], ["Ga", 0.1715, 0.8374, 0.5308], ["Ga", 0.9967, 0.9983, 0.5199], ["Ga", 0.1628, 0.335, 0.5195], ["Ga", 0.328, 0.6618, 0.5286], ["Ga", 0.3264, 0.1695, 0.5306], ["Ga", 0.4989, 0.4983, 0.53], ["Ga", 0.6603, 0.826, 0.5303], ["Ga", 0.5033, 0.0026, 0.529], ["Ga", 0.6641, 0.3298, 0.5329], ["Ga", 0.8317, 0.6654, 0.5314], ["Ga", 0.829, 0.1621, 0.533], ["N", 0.1646, 0.6683, 0.5175], ["N", 0.3342, 0.0053, 0.5181], ["N", 0.1629, 0.1671, 0.5149], ["N", 0.3329, 0.4987, 0.5157], ["N", 0.4959, 0.8297, 0.5174], ["N", 0.4974, 0.3308, 0.5185], ["N", 0.6657, 0.6645, 0.5174], ["N", 0.8277, 0.9967, 0.5177], ["N", 0.6718, 0.1701, 0.5177], ["N", 0.8322, 0.4987, 0.5191], ["N", 0.0024, 0.8332, 0.5175], ["N", 0.9938, 0.3328, 0.5187], ["Ga", 0.1659, 0.6665, 0.4808], ["Ga", 0.3336, 0.0005, 0.4811], ["Ga", 0.1691, 0.1667, 0.4778], ["Ga", 0.3371, 0.5032, 0.479], ["Ga", 0.4995, 0.8333, 0.4806], ["Ga", 0.5009, 0.3331, 0.4814], ["Ga", 0.6671, 0.6665, 0.4809], ["Ga", 0.8288, 0.9998, 0.4799], ["Ga", 0.6672, 0.1682, 0.4812], ["Ga", 0.8323, 0.499, 0.4819], ["Ga", 0.0002, 0.8291, 0.4799], ["Ga", 0.9946, 0.3334, 0.4803], ["N", 0.0, 0.5, 0.4684], ["N", 0.1667, 0.8333, 0.4684], ["N", 0.0, 0.0, 0.4684], ["N", 0.1667, 0.3333, 0.4684], ["N", 0.3333, 0.6667, 0.4684], ["N", 0.3333, 0.1667, 0.4684], ["N", 0.5, 0.5, 0.4684], ["N", 0.6667, 0.8333, 0.4684], ["N", 0.5, 0.0, 0.4684], ["N", 0.6667, 0.3333, 0.4684], ["N", 0.8333, 0.6667, 0.4684], ["N", 0.8333, 0.1667, 0.4684], ["Ga", 0.0, 0.5, 0.4315], ["Ga", 0.1667, 0.8333, 0.4315], ["Ga", 0.0, 0.0, 0.4315], ["Ga", 0.1667, 0.3333, 0.4315], ["Ga", 0.3333, 0.6667, 0.4315], ["Ga", 0.3333, 0.1667, 0.4315], ["Ga", 0.5, 0.5, 0.4315], ["Ga", 0.6667, 0.8333, 0.4315], ["Ga", 0.5, 0.0, 0.4315], ["Ga", 0.6667, 0.3333, 0.4315], ["Ga", 0.8333, 0.6667, 0.4315], ["Ga", 0.8333, 0.1667, 0.4315], ["N", 0.1667, 0.6667, 0.4194], ["N", 0.3333, 1.0, 0.4194], ["N", 0.1667, 0.1667, 0.4194], ["N", 0.3333, 0.5, 0.4194], ["N", 0.5, 0.8333, 0.4194], ["N", 0.5, 0.3333, 0.4194], ["N", 0.6667, 0.6667, 0.4194], ["N", 0.8333, 1.0, 0.4194], ["N", 0.6667, 0.1667, 0.4194], ["N", 0.8333, 0.5, 0.4194], ["N", 0.0, 0.8333, 0.4194], ["N", 1.0, 0.3333, 0.4194], ["Ga", 0.1667, 0.6667, 0.3825], ["Ga", 0.3333, 1.0, 0.3825], ["Ga", 0.1667, 0.1667, 0.3825], ["Ga", 0.3333, 0.5, 0.3825], ["Ga", 0.5, 0.8333, 0.3825], ["Ga", 0.5, 0.3333, 0.3825], ["Ga", 0.6667, 0.6667, 0.3825], ["Ga", 0.8333, 1.0, 0.3825], ["Ga", 0.6667, 0.1667, 0.3825], ["Ga", 0.8333, 0.5, 0.3825], ["Ga", 0.0, 0.8333, 0.3825], ["Ga", 1.0, 0.3333, 0.3825], ["N", 0.0, 0.5, 0.3704], ["N", 0.1667, 0.8333, 0.3704], ["N", 0.0, 0.0, 0.3704], ["N", 0.1667, 0.3333, 0.3704], ["N", 0.3333, 0.6667, 0.3704], ["N", 0.3333, 0.1667, 0.3704], ["N", 0.5, 0.5, 0.3704], ["N", 0.6667, 0.8333, 0.3704], ["N", 0.5, 0.0, 0.3704], ["N", 0.6667, 0.3333, 0.3704], ["N", 0.8333, 0.6667, 0.3704], ["N", 0.8333, 0.1667, 0.3704], ["Ga", 0.0, 0.5, 0.3335], ["Ga", 0.1667, 0.8333, 0.3335], ["Ga", 0.0, 0.0, 0.3335], ["Ga", 0.1667, 0.3333, 0.3335], ["Ga", 0.3333, 0.6667, 0.3335], ["Ga", 0.3333, 0.1667, 0.3335], ["Ga", 0.5, 0.5, 0.3335], ["Ga", 0.6667, 0.8333, 0.3335], ["Ga", 0.5, 0.0, 0.3335], ["Ga", 0.6667, 0.3333, 0.3335], ["Ga", 0.8333, 0.6667, 0.3335], ["Ga", 0.8333, 0.1667, 0.3335], ["N", 0.1667, 0.6667, 0.3214], ["N", 0.3333, 1.0, 0.3214], ["N", 0.1667, 0.1667, 0.3214], ["N", 0.3333, 0.5, 0.3214], ["N", 0.5, 0.8333, 0.3214], ["N", 0.5, 0.3333, 0.3214], ["N", 0.6667, 0.6667, 0.3214], ["N", 0.8333, 1.0, 0.3214], ["N", 0.6667, 0.1667, 0.3214], ["N", 0.8333, 0.5, 0.3214], ["N", 0.0, 0.8333, 0.3214], ["N", 1.0, 0.3333, 0.3214], ["H", 0.3333, 1.0, 0.3021], ["H", 0.1667, 0.1667, 0.3021], ["H", 0.3333, 0.5, 0.3021], ["H", 0.5, 0.8333, 0.3021], ["H", 0.6667, 0.6667, 0.3021], ["H", 0.6667, 0.1667, 0.3021], ["H", 0.8333, 0.5, 0.3021], ["H", 0.0, 0.8333, 0.3021], ["H", 1.0, 0.3333, 0.3021], ["Ga", 0.0038, 0.5007, 0.9986], ["Ga", 0.1732, 0.8346, 0.997], ["Ga", 0.0118, 0.0191, 0.0], ["Ga", 0.1527, 0.3091, 0.0006], ["Ga", 0.3349, 0.6604, 0.9984], ["Ga", 0.3398, 0.1675, 0.0083], ["Ga", 0.4894, 0.488, 0.0004], ["Ga", 0.67, 0.8412, 0.0002], ["Ga", 0.5044, 0.0007, 0.0078], ["Ga", 0.6711, 0.3343, 0.9977], ["Ga", 0.8273, 0.6691, 0.9965], ["Ga", 0.8319, 0.1651, 0.9987], ["N", 0.1706, 0.6676, 0.0109], ["N", 0.3351, 0.9979, 0.013], ["N", 0.1764, 0.1645, 0.0164], ["N", 0.3211, 0.4863, 0.0115], ["N", 0.4987, 0.831, 0.0128], ["N", 0.5074, 0.3329, 0.0129], ["N", 0.6591, 0.6647, 0.0111], ["N", 0.8376, 0.0031, 0.0123], ["N", 0.6686, 0.1693, 0.013], ["N", 0.8359, 0.5051, 0.0103], ["N", 0.0027, 0.8393, 0.0086], ["N", 0.9973, 0.3311, 0.0118], ["Ga", 0.167, 0.6663, 0.048], ["Ga", 0.3313, 0.9974, 0.0508], ["Ga", 0.1658, 0.1666, 0.0518], ["Ga", 0.3312, 0.4979, 0.0485], ["Ga", 0.4997, 0.8302, 0.0499], ["Ga", 0.5037, 0.3359, 0.05], ["Ga", 0.6667, 0.6666, 0.0482], ["Ga", 0.8339, 0.0007, 0.049], ["Ga", 0.6698, 0.1698, 0.0498], ["Ga", 0.8345, 0.5017, 0.0477], ["Ga", 0.9999, 0.8338, 0.0473], ["Ga", 0.9996, 0.3337, 0.0486], ["N", 0.0, 0.5, 0.0611], ["N", 0.1667, 0.8333, 0.0611], ["N", 0.0, 0.0, 0.0611], ["N", 0.1667, 0.3333, 0.0611], ["N", 0.3333, 0.6667, 0.0611], ["N", 0.3333, 0.1667, 0.0611], ["N", 0.5, 0.5, 0.0611], ["N", 0.6667, 0.8333, 0.0611], ["N", 0.5, 0.0, 0.0611], ["N", 0.6667, 0.3333, 0.0611], ["N", 0.8333, 0.6667, 0.0611], ["N", 0.8333, 0.1667, 0.0611], ["Ga", 0.0, 0.5, 0.098], ["Ga", 0.1667, 0.8333, 0.098], ["Ga", 0.0, 0.0, 0.098], ["Ga", 0.1667, 0.3333, 0.098], ["Ga", 0.3333, 0.6667, 0.098], ["Ga", 0.3333, 0.1667, 0.098], ["Ga", 0.5, 0.5, 0.098], ["Ga", 0.6667, 0.8333, 0.098], ["Ga", 0.5, 0.0, 0.098], ["Ga", 0.6667, 0.3333, 0.098], ["Ga", 0.8333, 0.6667, 0.098], ["Ga", 0.8333, 0.1667, 0.098], ["N", 0.1667, 0.6667, 0.1101], ["N", 0.3333, 1.0, 0.1101], ["N", 0.1667, 0.1667, 0.1101], ["N", 0.3333, 0.5, 0.1101], ["N", 0.5, 0.8333, 0.1101], ["N", 0.5, 0.3333, 0.1101], ["N", 0.6667, 0.6667, 0.1101], ["N", 0.8333, 1.0, 0.1101], ["N", 0.6667, 0.1667, 0.1101], ["N", 0.8333, 0.5, 0.1101], ["N", 0.0, 0.8333, 0.1101], ["N", 1.0, 0.3333, 0.1101], ["Ga", 0.1667, 0.6667, 0.147], ["Ga", 0.3333, 1.0, 0.147], ["Ga", 0.1667, 0.1667, 0.147], ["Ga", 0.3333, 0.5, 0.147], ["Ga", 0.5, 0.8333, 0.147], ["Ga", 0.5, 0.3333, 0.147], ["Ga", 0.6667, 0.6667, 0.147], ["Ga", 0.8333, 1.0, 0.147], ["Ga", 0.6667, 0.1667, 0.147], ["Ga", 0.8333, 0.5, 0.147], ["Ga", 0.0, 0.8333, 0.147], ["Ga", 1.0, 0.3333, 0.147], ["N", 0.0, 0.5, 0.1591], ["N", 0.1667, 0.8333, 0.1591], ["N", 0.0, 0.0, 0.1591], ["N", 0.1667, 0.3333, 0.1591], ["N", 0.3333, 0.6667, 0.1591], ["N", 0.3333, 0.1667, 0.1591], ["N", 0.5, 0.5, 0.1591], ["N", 0.6667, 0.8333, 0.1591], ["N", 0.5, 0.0, 0.1591], ["N", 0.6667, 0.3333, 0.1591], ["N", 0.8333, 0.6667, 0.1591], ["N", 0.8333, 0.1667, 0.1591], ["Ga", 0.0, 0.5, 0.1961], ["Ga", 0.1667, 0.8333, 0.1961], ["Ga", 0.0, 0.0, 0.1961], ["Ga", 0.1667, 0.3333, 0.1961], ["Ga", 0.3333, 0.6667, 0.1961], ["Ga", 0.3333, 0.1667, 0.1961], ["Ga", 0.5, 0.5, 0.1961], ["Ga", 0.6667, 0.8333, 0.1961], ["Ga", 0.5, 0.0, 0.1961], ["Ga", 0.6667, 0.3333, 0.1961], ["Ga", 0.8333, 0.6667, 0.1961], ["Ga", 0.8333, 0.1667, 0.1961], ["N", 0.1667, 0.6667, 0.2081], ["N", 0.3333, 1.0, 0.2081], ["N", 0.1667, 0.1667, 0.2081], ["N", 0.3333, 0.5, 0.2081], ["N", 0.5, 0.8333, 0.2081], ["N", 0.5, 0.3333, 0.2081], ["N", 0.6667, 0.6667, 0.2081], ["N", 0.8333, 1.0, 0.2081], ["N", 0.6667, 0.1667, 0.2081], ["N", 0.8333, 0.5, 0.2081], ["N", 0.0, 0.8333, 0.2081], ["N", 1.0, 0.3333, 0.2081], ["H", 0.3333, 1.0, 0.2274], ["H", 0.1667, 0.1667, 0.2274], ["H", 0.3333, 0.5, 0.2274], ["H", 0.5, 0.8333, 0.2274], ["H", 0.6667, 0.6667, 0.2274], ["H", 0.6667, 0.1667, 0.2274], ["H", 0.8333, 0.5, 0.2274], ["H", 0.0, 0.8333, 0.2274], ["H", 1.0, 0.3333, 0.2274], ["O", 0.8078, 0.7425, 0.8769], ["Sc", 0.197, 0.6937, 0.5835], ["O", 0.0709, 0.1668, 0.9744], ["O", 0.0101, 0.2264, 0.7939], ["O", 0.6173, 0.746, 0.733], ["O", 0.6598, 0.5879, 0.6882], ["Sc", 0.6482, 0.7573, 0.8909], ["Ba", 0.8188, 0.6741, 0.7816], ["Ba", 0.8246, 0.4948, 0.6822], ["O", 0.757, 0.9118, 0.6132], ["Ba", 0.032, 0.5577, 0.7433], ["Sc", 0.6205, 0.5719, 0.7245], ["Ba", 0.5028, 0.8113, 0.767], ["O", 0.6696, 0.3184, 0.9638], ["O", 0.8629, 0.3925, 0.7805], ["O", 0.5617, 0.6237, 0.92], ["O", 0.797, 0.5835, 0.7359], ["O", 0.0073, 0.2281, 0.6262], ["O", 0.4496, 0.4016, 0.735], ["O", 0.1889, 0.8451, 0.5654], ["O", 0.3635, 0.8427, 0.8262], ["Ba", 0.3839, 0.0686, 0.5888], ["O", 0.8991, 0.6024, 0.8229], ["Ba", 0.2715, 0.3418, 0.7744], ["O", 0.2201, 0.8571, 0.964], ["Sc", 0.0737, 0.2786, 0.83], ["O", 0.4369, 0.7211, 0.6694], ["Sc", 0.8508, 0.3327, 0.945], ["Ba", 0.8582, 0.3459, 0.5967], ["Sc", 0.1911, 0.8362, 0.6967], ["Ba", 0.6348, 0.7016, 0.6492], ["O", 0.4171, 0.541, 0.613], ["Sc", 0.472, 0.6722, 0.5834], ["O", 0.3824, 0.6622, 0.9654], ["O", 0.3349, 0.8566, 0.731], ["O", 0.7014, 0.7816, 0.8117], ["O", 0.2777, 0.3493, 0.8245], ["Ba", 0.6102, 0.2862, 0.7538], ["Sc", 0.8221, 0.1963, 0.7836], ["Ba", 0.5937, 0.0196, 0.7069], ["Ba", 0.5369, 0.511, 0.8356], ["O", 0.1002, 0.9346, 0.6197], ["O", 0.3005, 0.6145, 0.5626], ["O", 0.6935, 0.0828, 0.7556], ["O", 0.8093, 0.4297, 0.9163], ["O", 0.9618, 0.2772, 0.9213], ["O", 0.2607, 0.5671, 0.7646], ["Sc", 0.2322, 0.9289, 0.7521], ["Ba", 0.1002, 0.0894, 0.6563], ["O", 0.091, 0.7717, 0.7728], ["O", 0.1329, 0.9451, 0.7214], ["Ba", 0.3363, 0.5916, 0.7096], ["O", 0.3489, 0.9884, 0.6789], ["O", 0.0293, 0.5191, 0.5667], ["O", 0.69, 0.9497, 0.8995], ["Ba", 0.0207, 0.6942, 0.936], ["Sc", 0.5975, 0.6611, 0.9556], ["Ba", 0.8792, 0.8614, 0.7065], ["Ba", 0.219, 0.4897, 0.6476], ["O", 0.6585, 0.3284, 0.5674], ["O", 0.4729, 0.5038, 0.5636], ["O", 0.8315, 0.5929, 0.6324], ["O", 0.6673, 0.8582, 0.9658], ["Ba", 0.6192, 0.9183, 0.836], ["O", 0.6901, 0.1673, 0.8125], ["Sc", 0.0246, 0.7474, 0.6357], ["Ba", 0.6651, 0.5198, 0.5928], ["O", 0.6469, 0.2638, 0.7039], ["O", 0.798, 0.1578, 0.9653], ["O", 0.1444, 0.6708, 0.6205], ["O", 0.6153, 0.4118, 0.7978], ["Sc", 0.6504, 0.9831, 0.5861], ["Ba", 0.839, 0.2119, 0.8793], ["O", 0.8414, 0.1409, 0.5673], ["O", 0.65, 0.8224, 0.565], ["O", 0.7934, 0.6738, 0.9623], ["Ba", 0.2142, 0.4683, 0.9357], ["O", 0.4305, 0.8185, 0.5972], ["Ba", 0.3972, 0.2369, 0.6967], ["O", 0.012, 0.4927, 0.9636], ["Ba", 0.5758, 0.3851, 0.9283], ["O", 0.6666, 0.1032, 0.619], ["O", 0.2655, 0.1673, 0.5631], ["Ba", 0.9524, 0.9295, 0.5828], ["O", 0.5342, 0.0214, 0.5624], ["Ba", 0.2206, 0.3474, 0.583], ["Ba", 0.9238, 0.8788, 0.838], ["Sc", 0.8155, 0.0727, 0.6356], ["O", 0.2306, 0.6811, 0.9126], ["Ba", 0.4164, 0.8877, 0.6424], ["O", 0.1168, 0.6203, 0.6972], ["O", 0.0448, 0.4262, 0.8474], ["O", 0.3559, 0.0978, 0.772], ["O", 0.8424, 0.691, 0.565], ["Ba", 0.436, 0.8695, 0.9384], ["Ba", 0.1401, 0.625, 0.8047], ["Ba", 0.4272, 0.1034, 0.8161], ["O", 0.4762, 0.4603, 0.9663], ["Ba", 0.8817, 0.0321, 0.9381], ["O", 0.8205, 0.9912, 0.6695], ["Ba", 0.8739, 0.5517, 0.8714], ["Ba", 0.2678, 0.6499, 0.8664], ["O", 0.5057, 0.6893, 0.8643], ["Sc", 0.759, 0.3922, 0.8159], ["O", 0.9464, 0.1075, 0.8498], ["O", 0.2564, 0.3313, 0.675], ["O", 0.0255, 0.8043, 0.6725], ["O", 0.6705, 0.3638, 0.8512]]}, "structure_after_r2scan": {"lattice_angstrom": [[9.567, 5.524, 0.0], [-9.567, 5.524, 0.0], [0.0, 0.0, 52.986]], "sites_fractional": [["Ga", 0.0014, 0.5046, 0.5324], ["Ga", 0.1717, 0.8357, 0.5307], ["Ga", 0.9982, 0.9985, 0.5207], ["Ga", 0.1639, 0.3354, 0.5206], ["Ga", 0.3291, 0.6618, 0.5289], ["Ga", 0.3289, 0.1694, 0.5314], ["Ga", 0.5001, 0.499, 0.5304], ["Ga", 0.6605, 0.8274, 0.53], ["Ga", 0.5016, 0.0036, 0.5294], ["Ga", 0.6673, 0.3309, 0.533], ["Ga", 0.8308, 0.6647, 0.5318], ["Ga", 0.8287, 0.1625, 0.5328], ["N", 0.1655, 0.667, 0.5174], ["N", 0.3331, 0.0051, 0.5179], ["N", 0.1645, 0.1676, 0.5155], ["N", 0.334, 0.4987, 0.5158], ["N", 0.4956, 0.8311, 0.5174], ["N", 0.499, 0.3313, 0.5187], ["N", 0.6657, 0.6653, 0.5174], ["N", 0.8292, 0.9974, 0.5175], ["N", 0.6712, 0.1694, 0.5176], ["N", 0.8342, 0.5004, 0.5188], ["N", 0.002, 0.8325, 0.5177], ["N", 0.9943, 0.3321, 0.5184], ["Ga", 0.1661, 0.6663, 0.481], ["Ga", 0.3336, 0.0007, 0.4813], ["Ga", 0.1692, 0.1669, 0.4785], ["Ga", 0.3369, 0.5029, 0.4794], ["Ga", 0.4992, 0.8336, 0.4809], ["Ga", 0.5011, 0.3332, 0.4818], ["Ga", 0.667, 0.6664, 0.4811], ["Ga", 0.8293, 0.9999, 0.4802], ["Ga", 0.6671, 0.1681, 0.4814], ["Ga", 0.8327, 0.4993, 0.4821], ["Ga", 0.0, 0.8291, 0.4803], ["Ga", 0.995, 0.3334, 0.4806], ["N", 0.0, 0.5, 0.4684], ["N", 0.1667, 0.8333, 0.4684], ["N", 0.0, 0.0, 0.4684], ["N", 0.1667, 0.3333, 0.4684], ["N", 0.3333, 0.6667, 0.4684], ["N", 0.3333, 0.1667, 0.4684], ["N", 0.5, 0.5, 0.4684], ["N", 0.6667, 0.8333, 0.4684], ["N", 0.5, 0.0, 0.4684], ["N", 0.6667, 0.3333, 0.4684], ["N", 0.8333, 0.6667, 0.4684], ["N", 0.8333, 0.1667, 0.4684], ["Ga", 0.0, 0.5, 0.4315], ["Ga", 0.1667, 0.8333, 0.4315], ["Ga", 0.0, 0.0, 0.4315], ["Ga", 0.1667, 0.3333, 0.4315], ["Ga", 0.3333, 0.6667, 0.4315], ["Ga", 0.3333, 0.1667, 0.4315], ["Ga", 0.5, 0.5, 0.4315], ["Ga", 0.6667, 0.8333, 0.4315], ["Ga", 0.5, 0.0, 0.4315], ["Ga", 0.6667, 0.3333, 0.4315], ["Ga", 0.8333, 0.6667, 0.4315], ["Ga", 0.8333, 0.1667, 0.4315], ["N", 0.1667, 0.6667, 0.4194], ["N", 0.3333, 1.0, 0.4194], ["N", 0.1667, 0.1667, 0.4194], ["N", 0.3333, 0.5, 0.4194], ["N", 0.5, 0.8333, 0.4194], ["N", 0.5, 0.3333, 0.4194], ["N", 0.6667, 0.6667, 0.4194], ["N", 0.8333, 1.0, 0.4194], ["N", 0.6667, 0.1667, 0.4194], ["N", 0.8333, 0.5, 0.4194], ["N", 0.0, 0.8333, 0.4194], ["N", 1.0, 0.3333, 0.4194], ["Ga", 0.1667, 0.6667, 0.3825], ["Ga", 0.3333, 1.0, 0.3825], ["Ga", 0.1667, 0.1667, 0.3825], ["Ga", 0.3333, 0.5, 0.3825], ["Ga", 0.5, 0.8333, 0.3825], ["Ga", 0.5, 0.3333, 0.3825], ["Ga", 0.6667, 0.6667, 0.3825], ["Ga", 0.8333, 1.0, 0.3825], ["Ga", 0.6667, 0.1667, 0.3825], ["Ga", 0.8333, 0.5, 0.3825], ["Ga", 0.0, 0.8333, 0.3825], ["Ga", 1.0, 0.3333, 0.3825], ["N", 0.0, 0.5, 0.3704], ["N", 0.1667, 0.8333, 0.3704], ["N", 0.0, 0.0, 0.3704], ["N", 0.1667, 0.3333, 0.3704], ["N", 0.3333, 0.6667, 0.3704], ["N", 0.3333, 0.1667, 0.3704], ["N", 0.5, 0.5, 0.3704], ["N", 0.6667, 0.8333, 0.3704], ["N", 0.5, 0.0, 0.3704], ["N", 0.6667, 0.3333, 0.3704], ["N", 0.8333, 0.6667, 0.3704], ["N", 0.8333, 0.1667, 0.3704], ["Ga", 0.0, 0.5, 0.3335], ["Ga", 0.1667, 0.8333, 0.3335], ["Ga", 0.0, 0.0, 0.3335], ["Ga", 0.1667, 0.3333, 0.3335], ["Ga", 0.3333, 0.6667, 0.3335], ["Ga", 0.3333, 0.1667, 0.3335], ["Ga", 0.5, 0.5, 0.3335], ["Ga", 0.6667, 0.8333, 0.3335], ["Ga", 0.5, 0.0, 0.3335], ["Ga", 0.6667, 0.3333, 0.3335], ["Ga", 0.8333, 0.6667, 0.3335], ["Ga", 0.8333, 0.1667, 0.3335], ["N", 0.1667, 0.6667, 0.3214], ["N", 0.3333, 1.0, 0.3214], ["N", 0.1667, 0.1667, 0.3214], ["N", 0.3333, 0.5, 0.3214], ["N", 0.5, 0.8333, 0.3214], ["N", 0.5, 0.3333, 0.3214], ["N", 0.6667, 0.6667, 0.3214], ["N", 0.8333, 1.0, 0.3214], ["N", 0.6667, 0.1667, 0.3214], ["N", 0.8333, 0.5, 0.3214], ["N", 0.0, 0.8333, 0.3214], ["N", 1.0, 0.3333, 0.3214], ["H", 0.3333, 1.0, 0.3021], ["H", 0.1667, 0.1667, 0.3021], ["H", 0.3333, 0.5, 0.3021], ["H", 0.5, 0.8333, 0.3021], ["H", 0.6667, 0.6667, 0.3021], ["H", 0.6667, 0.1667, 0.3021], ["H", 0.8333, 0.5, 0.3021], ["H", 0.0, 0.8333, 0.3021], ["H", 1.0, 0.3333, 0.3021], ["Ga", 0.0042, 0.5016, 0.9986], ["Ga", 0.1738, 0.8368, 0.9972], ["Ga", 0.0112, 0.0192, 0.9996], ["Ga", 0.1525, 0.3093, 0.0], ["Ga", 0.3362, 0.6621, 0.9982], ["Ga", 0.3394, 0.1683, 0.0075], ["Ga", 0.4892, 0.4885, 1.0], ["Ga", 0.6711, 0.8429, 0.0], ["Ga", 0.5043, 0.002, 0.0073], ["Ga", 0.6712, 0.3349, 0.9973], ["Ga", 0.8263, 0.6688, 0.9964], ["Ga", 0.832, 0.166, 0.9981], ["N", 0.1715, 0.669, 0.0109], ["N", 0.3355, 0.9996, 0.0133], ["N", 0.1761, 0.1652, 0.0161], ["N", 0.3211, 0.487, 0.0113], ["N", 0.4997, 0.8327, 0.0128], ["N", 0.5073, 0.3336, 0.0127], ["N", 0.6588, 0.6654, 0.0111], ["N", 0.8383, 0.0047, 0.0123], ["N", 0.669, 0.1702, 0.0128], ["N", 0.836, 0.5053, 0.0103], ["N", 0.0021, 0.8394, 0.0087], ["N", 0.9978, 0.3316, 0.0116], ["Ga", 0.1672, 0.6664, 0.0478], ["Ga", 0.3315, 0.9979, 0.0506], ["Ga", 0.1659, 0.1668, 0.0514], ["Ga", 0.3309, 0.4978, 0.0482], ["Ga", 0.4998, 0.8307, 0.0496], ["Ga", 0.5036, 0.3359, 0.0496], ["Ga", 0.6664, 0.6667, 0.048], ["Ga", 0.834, 0.0011, 0.0487], ["Ga", 0.6698, 0.17, 0.0494], ["Ga", 0.8344, 0.5017, 0.0475], ["Ga", 0.9996, 0.8339, 0.0471], ["Ga", 0.9996, 0.3336, 0.0483], ["N", 0.0, 0.5, 0.0611], ["N", 0.1667, 0.8333, 0.0611], ["N", 0.0, 0.0, 0.0611], ["N", 0.1667, 0.3333, 0.0611], ["N", 0.3333, 0.6667, 0.0611], ["N", 0.3333, 0.1667, 0.0611], ["N", 0.5, 0.5, 0.0611], ["N", 0.6667, 0.8333, 0.0611], ["N", 0.5, 0.0, 0.0611], ["N", 0.6667, 0.3333, 0.0611], ["N", 0.8333, 0.6667, 0.0611], ["N", 0.8333, 0.1667, 0.0611], ["Ga", 0.0, 0.5, 0.098], ["Ga", 0.1667, 0.8333, 0.098], ["Ga", 0.0, 0.0, 0.098], ["Ga", 0.1667, 0.3333, 0.098], ["Ga", 0.3333, 0.6667, 0.098], ["Ga", 0.3333, 0.1667, 0.098], ["Ga", 0.5, 0.5, 0.098], ["Ga", 0.6667, 0.8333, 0.098], ["Ga", 0.5, 0.0, 0.098], ["Ga", 0.6667, 0.3333, 0.098], ["Ga", 0.8333, 0.6667, 0.098], ["Ga", 0.8333, 0.1667, 0.098], ["N", 0.1667, 0.6667, 0.1101], ["N", 0.3333, 1.0, 0.1101], ["N", 0.1667, 0.1667, 0.1101], ["N", 0.3333, 0.5, 0.1101], ["N", 0.5, 0.8333, 0.1101], ["N", 0.5, 0.3333, 0.1101], ["N", 0.6667, 0.6667, 0.1101], ["N", 0.8333, 1.0, 0.1101], ["N", 0.6667, 0.1667, 0.1101], ["N", 0.8333, 0.5, 0.1101], ["N", 0.0, 0.8333, 0.1101], ["N", 1.0, 0.3333, 0.1101], ["Ga", 0.1667, 0.6667, 0.147], ["Ga", 0.3333, 1.0, 0.147], ["Ga", 0.1667, 0.1667, 0.147], ["Ga", 0.3333, 0.5, 0.147], ["Ga", 0.5, 0.8333, 0.147], ["Ga", 0.5, 0.3333, 0.147], ["Ga", 0.6667, 0.6667, 0.147], ["Ga", 0.8333, 1.0, 0.147], ["Ga", 0.6667, 0.1667, 0.147], ["Ga", 0.8333, 0.5, 0.147], ["Ga", 0.0, 0.8333, 0.147], ["Ga", 1.0, 0.3333, 0.147], ["N", 0.0, 0.5, 0.1591], ["N", 0.1667, 0.8333, 0.1591], ["N", 0.0, 0.0, 0.1591], ["N", 0.1667, 0.3333, 0.1591], ["N", 0.3333, 0.6667, 0.1591], ["N", 0.3333, 0.1667, 0.1591], ["N", 0.5, 0.5, 0.1591], ["N", 0.6667, 0.8333, 0.1591], ["N", 0.5, 0.0, 0.1591], ["N", 0.6667, 0.3333, 0.1591], ["N", 0.8333, 0.6667, 0.1591], ["N", 0.8333, 0.1667, 0.1591], ["Ga", 0.0, 0.5, 0.1961], ["Ga", 0.1667, 0.8333, 0.1961], ["Ga", 0.0, 0.0, 0.1961], ["Ga", 0.1667, 0.3333, 0.1961], ["Ga", 0.3333, 0.6667, 0.1961], ["Ga", 0.3333, 0.1667, 0.1961], ["Ga", 0.5, 0.5, 0.1961], ["Ga", 0.6667, 0.8333, 0.1961], ["Ga", 0.5, 0.0, 0.1961], ["Ga", 0.6667, 0.3333, 0.1961], ["Ga", 0.8333, 0.6667, 0.1961], ["Ga", 0.8333, 0.1667, 0.1961], ["N", 0.1667, 0.6667, 0.2081], ["N", 0.3333, 1.0, 0.2081], ["N", 0.1667, 0.1667, 0.2081], ["N", 0.3333, 0.5, 0.2081], ["N", 0.5, 0.8333, 0.2081], ["N", 0.5, 0.3333, 0.2081], ["N", 0.6667, 0.6667, 0.2081], ["N", 0.8333, 1.0, 0.2081], ["N", 0.6667, 0.1667, 0.2081], ["N", 0.8333, 0.5, 0.2081], ["N", 0.0, 0.8333, 0.2081], ["N", 1.0, 0.3333, 0.2081], ["H", 0.3333, 1.0, 0.2274], ["H", 0.1667, 0.1667, 0.2274], ["H", 0.3333, 0.5, 0.2274], ["H", 0.5, 0.8333, 0.2274], ["H", 0.6667, 0.6667, 0.2274], ["H", 0.6667, 0.1667, 0.2274], ["H", 0.8333, 0.5, 0.2274], ["H", 0.0, 0.8333, 0.2274], ["H", 1.0, 0.3333, 0.2274], ["O", 0.7936, 0.7601, 0.8744], ["Sc", 0.1999, 0.6879, 0.5835], ["O", 0.0691, 0.1643, 0.9739], ["O", 0.0243, 0.2352, 0.7963], ["O", 0.6618, 0.7582, 0.7393], ["O", 0.7071, 0.6346, 0.6914], ["Sc", 0.636, 0.7668, 0.8909], ["Ba", 0.8211, 0.6869, 0.7807], ["Ba", 0.8387, 0.5058, 0.6845], ["O", 0.7394, 0.8973, 0.6133], ["Ba", 0.0309, 0.5577, 0.7462], ["Sc", 0.63, 0.5769, 0.7255], ["Ba", 0.5503, 0.8377, 0.772], ["O", 0.6681, 0.3187, 0.9634], ["O", 0.8728, 0.4068, 0.7839], ["O", 0.5627, 0.6296, 0.9199], ["O", 0.7855, 0.5559, 0.7392], ["O", 0.0002, 0.2113, 0.6238], ["O", 0.4346, 0.4277, 0.7307], ["O", 0.1875, 0.837, 0.5649], ["O", 0.3546, 0.8708, 0.8308], ["Ba", 0.3608, 0.0495, 0.5921], ["O", 0.8996, 0.6202, 0.8238], ["Ba", 0.2826, 0.3525, 0.7738], ["O", 0.2256, 0.8691, 0.9646], ["Sc", 0.1027, 0.2894, 0.8313], ["O", 0.435, 0.6949, 0.6715], ["Sc", 0.8536, 0.339, 0.9445], ["Ba", 0.8657, 0.3504, 0.5987], ["Sc", 0.1973, 0.8372, 0.6965], ["Ba", 0.6415, 0.695, 0.6504], ["O", 0.4211, 0.5476, 0.6135], ["Sc", 0.4791, 0.6771, 0.5839], ["O", 0.3889, 0.6663, 0.9656], ["O", 0.3468, 0.8739, 0.7306], ["O", 0.6864, 0.8065, 0.8103], ["O", 0.2956, 0.3197, 0.8245], ["Ba", 0.6208, 0.2887, 0.7551], ["Sc", 0.836, 0.2132, 0.7882], ["Ba", 0.5948, 0.0324, 0.7057], ["Ba", 0.541, 0.5347, 0.8352], ["O", 0.0948, 0.9116, 0.6169], ["O", 0.3054, 0.6127, 0.5626], ["O", 0.7127, 0.1028, 0.7597], ["O", 0.8187, 0.4444, 0.9164], ["O", 0.9672, 0.2868, 0.9213], ["O", 0.2728, 0.5846, 0.7679], ["Sc", 0.2382, 0.9417, 0.7513], ["Ba", 0.0916, 0.0594, 0.6539], ["O", 0.0911, 0.7831, 0.771], ["O", 0.1463, 0.9587, 0.7192], ["Ba", 0.3538, 0.633, 0.7174], ["O", 0.3638, 0.9771, 0.6781], ["O", 0.0322, 0.5131, 0.5664], ["O", 0.6714, 0.9553, 0.9007], ["Ba", 0.0253, 0.7006, 0.9367], ["Sc", 0.5961, 0.6637, 0.9555], ["Ba", 0.8821, 0.8818, 0.7082], ["Ba", 0.2322, 0.4723, 0.651], ["O", 0.6757, 0.3384, 0.567], ["O", 0.4791, 0.5086, 0.564], ["O", 0.8299, 0.5757, 0.6331], ["O", 0.6728, 0.8626, 0.9658], ["Ba", 0.6005, 0.9423, 0.8397], ["O", 0.703, 0.1903, 0.8167], ["Sc", 0.0251, 0.7289, 0.6346], ["Ba", 0.661, 0.5097, 0.5938], ["O", 0.6409, 0.2692, 0.7045], ["O", 0.7993, 0.1622, 0.9649], ["O", 0.1428, 0.6494, 0.6202], ["O", 0.6138, 0.4211, 0.7977], ["Sc", 0.644, 0.9897, 0.5852], ["Ba", 0.8635, 0.2468, 0.8772], ["O", 0.8356, 0.1392, 0.5669], ["O", 0.6493, 0.8299, 0.5642], ["O", 0.7921, 0.673, 0.9625], ["Ba", 0.2197, 0.4774, 0.9347], ["O", 0.4244, 0.8184, 0.5959], ["Ba", 0.3863, 0.2234, 0.6987], ["O", 0.0141, 0.4962, 0.9639], ["Ba", 0.5816, 0.3947, 0.9277], ["O", 0.6644, 0.1013, 0.6182], ["O", 0.2699, 0.169, 0.5638], ["Ba", 0.9373, 0.9261, 0.5831], ["O", 0.5245, 0.0298, 0.5628], ["Ba", 0.2249, 0.3484, 0.5855], ["Ba", 0.9137, 0.9009, 0.8354], ["Sc", 0.8086, 0.0645, 0.6349], ["O", 0.2352, 0.6954, 0.915], ["Ba", 0.4181, 0.8595, 0.6429], ["O", 0.1215, 0.6229, 0.7004], ["O", 0.079, 0.4427, 0.8476], ["O", 0.3517, 0.1183, 0.7703], ["O", 0.8352, 0.6895, 0.5652], ["Ba", 0.4472, 0.8804, 0.9386], ["Ba", 0.1492, 0.6513, 0.806], ["Ba", 0.4132, 0.1463, 0.8169], ["O", 0.4752, 0.4613, 0.966], ["Ba", 0.8806, 0.0393, 0.9363], ["O", 0.8088, 0.9888, 0.6692], ["Ba", 0.8678, 0.5805, 0.8718], ["Ba", 0.2618, 0.6762, 0.868], ["O", 0.4917, 0.6978, 0.8648], ["Sc", 0.7597, 0.4084, 0.8169], ["O", 0.9704, 0.1303, 0.8524], ["O", 0.2807, 0.2902, 0.6638], ["O", 0.0404, 0.7983, 0.6704], ["O", 0.6695, 0.39, 0.852]]}, "definitions": "The barrier for holes is the channel's valence edge less the insulator's, and that for electrons is the insulator's conduction edge less the channel's. By our own rule, the glass's valence edge passes over one filled level for every 20 anions, which in oxides usually puts it 0.2 to 0.7 eV under the highest, and with nitrogen can put it further. Its conduction edge passes over up to as many empty levels that are spread over fewer than ten atoms.", "run_times": ["r²SCAN and HSE06 on the channel's crystal (4 atoms): 11 s on 16 vCPUs (Intel Xeon).", "melt, quench and vibrations of the glass with PET-MAD, 6 runs (99 atoms): 1,649 to 1,700 s each on 4 vCPUs (AMD EPYC).", "r²SCAN relaxation of the glass in the DFT code, 6 runs (99 atoms): 242 to 866 s each on 16 vCPUs (AMD EPYC).", "levels of the glass in the DFT code, once with HSE06 and twice with dielectric-dependent PBE0, 6 runs (99 atoms): 362 to 1,234 s each on 16 vCPUs (AMD EPYC, Intel Xeon).", "melt and quench of the insulator on the channel with PET-MAD, 10 runs (276 atoms): 623 to 1,453 s each on 16 vCPUs (AMD EPYC, Intel Xeon).", "r²SCAN relaxation of the stack in the DFT code, 10 runs (366 atoms): 510 to 2,183 s each on 16 vCPUs (AMD EPYC, Intel Xeon)."]}